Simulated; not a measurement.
{"formula": "Zr3Au2Al", "space_group": "P4/mmm", "property": "orbital make-up of the electronic states", "method": {"name": "r²SCAN, with Löwdin's projections of the states", "program": "our DFT code", "known_error": "In our tests on 61 crystals, our DFT code and VASP agreed within 0.05 eV on a centre and 1 point on a share nine times in ten, but another choice of orbitals often changes a share by 10 to 60% of itself, and typically moves a centre by 0.1 eV, or by 0.3 for an early metal's d and 0.7 for a metal's p."}, "notes": ["Our DFT code projects the states on free atoms' orbitals, made orthogonal by Löwdin's method, and our own script averages over energy, so counts and shares are approximate.", "A shell's centre is the mean energy of the middle 80% of its filled states, over all its element's atoms, and its marks are the means around their 10% and 90% points. Its count includes its share of the bonds, so a formally empty shell has one too.", "Energies are from the Fermi level, and states are counted down to −12 eV, or −17 for Zr 4d and Al 3p. A shell may have gaps between its marks, so its centre is a mean and needn't be a level. Weight in a distant band can pull a mark far out, and the centre too.", "Densities of states are of both spins, and are converged to about 5%, except beside narrow peaks and in dips. Those at the Fermi level are averaged over about 0.1 eV, so beside a steep edge they take in its tail.", "The rest of the states lies in shells that aren't named, such as most elements' outer s, or in no orbital, as between the atoms. Most metals' empty p shells aren't projected on, so their neighbours' counts and shares take in part of that weight.", "These states are calculated without spin–orbit coupling, which would split Au 5d."], "structure": {"cell": {"a": 3.064, "c": 12.354}, "sites": [["Zr", "1a", 0, 0, 0], ["Zr", "2g", 0, 0, 0.3351], ["Au", "2h", 0.5, 0.5, 0.1662], ["Al", "1d", 0.5, 0.5, 0.5]], "relaxed_in": "r²SCAN", "starting_structure": "a calculated one from the Alexandria database"}, "values": {"filled_shells": {"Zr 4d": {"electrons_per_atom": 3.2, "centre_eV": -1.91, "lower_mark_eV": -5.6, "upper_mark_eV": -0.3}, "Au 5d": {"electrons_per_atom": 9.5, "centre_eV": -5.11, "lower_mark_eV": -6.1, "upper_mark_eV": -3.6}, "Al 3p": {"electrons_per_atom": 2.3, "centre_eV": -2.6, "lower_mark_eV": -5.9, "upper_mark_eV": -0.8}}, "states_at_the_fermi_level_per_eV_per_atom": 0.76, "mean_states_per_eV_per_atom_in_ranges_from_the_fermi_level": {"−1.5 to 0 eV": 0.78, "−0.3 to 0 eV": 0.77, "0 to 0.3 eV": 0.84, "0 to 1.5 eV": 0.67}, "shares_at_the_fermi_level_percent": {"Zr 4d": 78, "Au 5d": 5, "Al 3p": 3, "the rest": 14}, "states_at_the_fermi_level_per_eV_per_atom_of_its_element": {"Zr 4d": 1.18, "Au 5d": 0.11, "Al 3p": 0.15}}, "ground_state": {"method": "r²SCAN", "program": "our DFT code", "energy_above_hull_meV_per_atom": 61, "magnetic_order": "none"}, "notes_on_the_results": {"notes": ["Within 1.5 eV of the Fermi level the density of states, per eV and atom and averaged over about 0.1 eV, is highest (0.97) at −0.95 eV. Within 1.5 eV of the Fermi level it is lowest (0.37) at −1.45 eV."]}, "run_times": {"this_property": ["Our DFT code, r²SCAN single point with density of states (6 atoms, 432 k-points, 2,646-point k-mesh for the density of states): 37 s on 4 vCPUs (AMD EPYC)."]}}